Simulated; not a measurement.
{"formula": "Mg3In", "space_group": "R-3m", "property": "orbital make-up of the electronic states", "method": {"name": "r²SCAN, with Löwdin's projections of the states", "program": "our DFT code", "known_error": "In our tests on 61 crystals, our DFT code and VASP agreed within 0.05 eV on a centre and 1 point on a share nine times in ten, but another choice of orbitals often changes a share by 10 to 60% of itself, and typically moves a centre by 0.1 eV, or by 0.3 for an early metal's d and 0.7 for a metal's p."}, "notes": ["Our DFT code projects the states on free atoms' orbitals, made orthogonal by Löwdin's method, and our own script averages over energy, so counts and shares are approximate.", "A shell's centre is the mean energy of the middle 80% of its filled states, over all its element's atoms, and its marks are the means around their 10% and 90% points. Its count includes its share of the bonds, so a formally empty shell has one too.", "Energies are from the Fermi level, and states are counted down to −17 eV. A shell may have gaps between its marks, so its centre is a mean and needn't be a level. Weight in a distant band can pull a mark far out, and the centre too.", "Densities of states are of both spins, and are converged to about 5%, except beside narrow peaks and in dips. Those at the Fermi level are averaged over about 0.1 eV, so beside a steep edge they take in its tail.", "These states are calculated without spin–orbit coupling, which would split In 5p."], "caution": "Some of these results are doubtful; see the notes after them.", "structure": {"cell": {"a": 6.329, "c": 30.712}, "sites": [["Mg", "18h", 0.1667, 0.8333, 0.2083], ["Mg", "18h", 0.1665, 0.8335, 0.625], ["In", "6c", 0, 0, 0.1255], ["In", "6c", 0, 0, 0.2908]], "relaxed_in": "r²SCAN", "starting_structure": "a calculated one from the Materials Project"}, "values": {"filled_shells": {"In 5s": {"electrons_per_atom": 1.7, "centre_eV": -5.65, "lower_mark_eV": -7.8, "upper_mark_eV": -2.0}, "In 5p": {"electrons_per_atom": 3.6, "centre_eV": -2.56, "lower_mark_eV": -5.2, "upper_mark_eV": -0.6}}, "states_at_the_fermi_level_per_eV_per_atom": 0.4, "mean_states_per_eV_per_atom_in_ranges_from_the_fermi_level": {"−1.5 to 0 eV": 0.36, "−0.3 to 0 eV": 0.36, "0 to 0.3 eV": 0.37, "0 to 1.5 eV": 0.38}, "shares_at_the_fermi_level_percent": {"In 5p": 41, "In 5s": 5, "the rest": 54}, "states_at_the_fermi_level_per_eV_per_atom_of_its_element": {"In 5s": 0.077, "In 5p": 0.65}}, "ground_state": {"method": "r²SCAN", "program": "our DFT code", "energy_above_hull_meV_per_atom": 0, "magnetic_order": "none"}, "notes_on_the_results": {"notes": ["Within 1.5 eV of the Fermi level the density of states, per eV and atom and averaged over about 0.1 eV, is highest (0.42) at +0.35 eV. Within 1.5 eV of the Fermi level it is lowest (0.34) at −0.75 eV.", "The rest of the states lies in shells that aren't named, such as most elements' outer s, or in no orbital, as between the atoms. At the Fermi level it is so large that the named shells are a poor description. Most metals' empty p shells aren't projected on, so their neighbours' counts and shares take in part of that weight."]}, "run_times": {"this_property": ["Our DFT code, r²SCAN single point with density of states (16 atoms, 7×7×7 k-mesh, 12×12×12 k-mesh for the density of states): 38 s on 16 vCPUs (AMD EPYC)."]}}